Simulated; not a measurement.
{"material": "amorphous Tm₀.₈Ti₀.₂O₁.₆ on GaN", "family": "amorphous insulators on GaN and silicon carbide", "design": {"channel": "GaN", "host": "Tm", "guest": "Ti", "share": 0.2, "nitrogen": 0}, "what": "one periodic stack of amorphous Tm₀.₈Ti₀.₂O₁.₆ and GaN(0001), with two interfaces", "formula": "Ga120Ti8Tm32H18N120O73", "method": "Quenched from the melt with the learned potential PET-MAD, and partly relaxed in r²SCAN (our DFT code) with the channel's inner planes held. The barriers use this stack's line-up, HSE06 edges for the channel, and dielectric-dependent PBE0 edges for the vibrating glass. The channel is two mirrored halves, whose backs are capped with hydrogen and face each other across a gap.", "check_against_measurements": {"summary": "Barriers for holes were compared with 18 photoemission values from three groups, mostly of simple oxides on GaN. A change of insulator within one group's values was 0.63 eV off, against 1.03 eV for predicting no change, but among the metal oxides alone it was hardly better than predicting no change. Barriers for electrons failed the same check (1.6 eV off, no better than no change), and oxynitrides, the interface's own dipole and the other properties are unchecked.", "properties": {"barrier for holes": {"bar": "missed, with an error in a change of 0.63 eV, where 0.5 was allowed and predicting no change gives 1.03", "least_change_taken_as_resolved": "0.65 eV"}}, "failed": {"barrier for electrons": "an error in a change of 1.63 eV, against a bar of 0.50 and 1.60 for predicting no change"}}, "known_limit": "Against 12 measured cases on GaN and SiC, ten of this method's conduction edges were within about 0.8 eV, as often high as low. MgO's was about 3 eV too low, and that of an oxide of Al and Ti 1.5 eV too high. So a change in the barrier for electrons between insulators was no better than predicting none. Where our DFT code holds a lanthanide's 4f shell in the core, it uses pslibrary's PAW files with an added f projector. That projector was set by agreement with VASP, so a repeat in VASP isn't wholly independent.", "caveats": ["The learned potential treated Tm as Lu. DFT has Tm with its 4f shell in the core, so the edges leave out any 4f levels.", "By our own rule, a cell is partly crystallised if its cations' strongest Bragg peak is over half a perfect crystal's. Glassy ones have 0.15 to 0.4 of it, and some lie between.", "The hybrid's gaps of these glasses can miss those of real films by about 2 eV either way. Silica's is 9.9 eV against a measured 8.9 (Afanas'ev and Stesmans, 2000), and MgO's barriers on GaN are 2.3 eV for holes and 0.1 for electrons, against a measured 1.2 and 2.8 (Supardan and colleagues, 2019)."], "quench_ps": 13.8, "partly_crystallised": false, "strongest_bragg_peak_of_the_cations": 0.441, "barriers_ev": {"electrons": 1.725, "holes": 0.72}, "r2scan_gap_at_one_k_point_ev": 2.407, "largest_force_left_ev_angstrom": 0.072, "structure_from_learned_potential": {"lattice_angstrom": [[9.567, 5.524, 0.0], [-9.567, 5.524, 0.0], [0.0, 0.0, 44.956]], "sites_fractional": [["Ga", 0.9889, 0.5003, 0.6262], ["Ga", 0.162, 0.8307, 0.6233], ["Ga", 0.9934, 0.9958, 0.6219], ["Ga", 0.1658, 0.3362, 0.6267], ["Ga", 0.3298, 0.6652, 0.6238], ["Ga", 0.3315, 0.1704, 0.6225], ["Ga", 0.4979, 0.4998, 0.6235], ["Ga", 0.661, 0.8332, 0.6217], ["Ga", 0.4988, 0.0045, 0.6252], ["Ga", 0.6595, 0.3312, 0.6232], ["Ga", 0.8281, 0.6658, 0.6209], ["Ga", 0.8326, 0.1674, 0.626], ["N", 0.1608, 0.6621, 0.6105], ["N", 0.3304, 0.0013, 0.6103], ["N", 0.1616, 0.1672, 0.6108], ["N", 0.3307, 0.4993, 0.6102], ["N", 0.4938, 0.8347, 0.61], ["N", 0.4967, 0.3344, 0.6087], ["N", 0.6605, 0.6658, 0.6086], ["N", 0.8288, 0.0014, 0.6092], ["N", 0.6668, 0.1678, 0.6103], ["N", 0.8259, 0.497, 0.6093], ["N", 0.9973, 0.8318, 0.6086], ["N", 0.9989, 0.337, 0.612], ["Ga", 0.1655, 0.6653, 0.5667], ["Ga", 0.3334, 0.0, 0.5665], ["Ga", 0.1663, 0.1675, 0.5665], ["Ga", 0.3327, 0.4995, 0.5665], ["Ga", 0.4987, 0.8336, 0.5663], ["Ga", 0.5001, 0.3338, 0.5656], ["Ga", 0.6654, 0.6663, 0.5655], ["Ga", 0.8327, 0.001, 0.566], ["Ga", 0.6671, 0.1665, 0.5667], ["Ga", 0.8329, 0.4991, 0.5659], ["Ga", 0.0003, 0.8334, 0.5655], ["Ga", 0.0001, 0.3341, 0.5676], ["N", 0.0, 0.5, 0.5521], ["N", 0.1667, 0.8333, 0.5521], ["N", 0.0, 0.0, 0.5521], ["N", 0.1667, 0.3333, 0.5521], ["N", 0.3333, 0.6667, 0.5521], ["N", 0.3333, 0.1667, 0.5521], ["N", 0.5, 0.5, 0.5521], ["N", 0.6667, 0.8333, 0.5521], ["N", 0.5, 0.0, 0.5521], ["N", 0.6667, 0.3333, 0.5521], ["N", 0.8333, 0.6667, 0.5521], ["N", 0.8333, 0.1667, 0.5521], ["Ga", 0.0, 0.5, 0.5086], ["Ga", 0.1667, 0.8333, 0.5086], ["Ga", 0.0, 0.0, 0.5086], ["Ga", 0.1667, 0.3333, 0.5086], ["Ga", 0.3333, 0.6667, 0.5086], ["Ga", 0.3333, 0.1667, 0.5086], ["Ga", 0.5, 0.5, 0.5086], ["Ga", 0.6667, 0.8333, 0.5086], ["Ga", 0.5, 0.0, 0.5086], ["Ga", 0.6667, 0.3333, 0.5086], ["Ga", 0.8333, 0.6667, 0.5086], ["Ga", 0.8333, 0.1667, 0.5086], ["N", 0.1667, 0.6667, 0.4943], ["N", 0.3333, 1.0, 0.4943], ["N", 0.1667, 0.1667, 0.4943], ["N", 0.3333, 0.5, 0.4943], ["N", 0.5, 0.8333, 0.4943], ["N", 0.5, 0.3333, 0.4943], ["N", 0.6667, 0.6667, 0.4943], ["N", 0.8333, 1.0, 0.4943], ["N", 0.6667, 0.1667, 0.4943], ["N", 0.8333, 0.5, 0.4943], ["N", 0.0, 0.8333, 0.4943], ["N", 1.0, 0.3333, 0.4943], ["Ga", 0.1667, 0.6667, 0.4508], ["Ga", 0.3333, 1.0, 0.4508], ["Ga", 0.1667, 0.1667, 0.4508], ["Ga", 0.3333, 0.5, 0.4508], ["Ga", 0.5, 0.8333, 0.4508], ["Ga", 0.5, 0.3333, 0.4508], ["Ga", 0.6667, 0.6667, 0.4508], ["Ga", 0.8333, 1.0, 0.4508], ["Ga", 0.6667, 0.1667, 0.4508], ["Ga", 0.8333, 0.5, 0.4508], ["Ga", 0.0, 0.8333, 0.4508], ["Ga", 1.0, 0.3333, 0.4508], ["N", 0.0, 0.5, 0.4366], ["N", 0.1667, 0.8333, 0.4366], ["N", 0.0, 0.0, 0.4366], ["N", 0.1667, 0.3333, 0.4366], ["N", 0.3333, 0.6667, 0.4366], ["N", 0.3333, 0.1667, 0.4366], ["N", 0.5, 0.5, 0.4366], ["N", 0.6667, 0.8333, 0.4366], ["N", 0.5, 0.0, 0.4366], ["N", 0.6667, 0.3333, 0.4366], ["N", 0.8333, 0.6667, 0.4366], ["N", 0.8333, 0.1667, 0.4366], ["Ga", 0.0, 0.5, 0.393], ["Ga", 0.1667, 0.8333, 0.393], ["Ga", 0.0, 0.0, 0.393], ["Ga", 0.1667, 0.3333, 0.393], ["Ga", 0.3333, 0.6667, 0.393], ["Ga", 0.3333, 0.1667, 0.393], ["Ga", 0.5, 0.5, 0.393], ["Ga", 0.6667, 0.8333, 0.393], ["Ga", 0.5, 0.0, 0.393], ["Ga", 0.6667, 0.3333, 0.393], ["Ga", 0.8333, 0.6667, 0.393], ["Ga", 0.8333, 0.1667, 0.393], ["N", 0.1667, 0.6667, 0.3788], ["N", 0.3333, 1.0, 0.3788], ["N", 0.1667, 0.1667, 0.3788], ["N", 0.3333, 0.5, 0.3788], ["N", 0.5, 0.8333, 0.3788], ["N", 0.5, 0.3333, 0.3788], ["N", 0.6667, 0.6667, 0.3788], ["N", 0.8333, 1.0, 0.3788], ["N", 0.6667, 0.1667, 0.3788], ["N", 0.8333, 0.5, 0.3788], ["N", 0.0, 0.8333, 0.3788], ["N", 1.0, 0.3333, 0.3788], ["H", 0.3333, 1.0, 0.3561], ["H", 0.1667, 0.1667, 0.3561], ["H", 0.3333, 0.5, 0.3561], ["H", 0.5, 0.8333, 0.3561], ["H", 0.6667, 0.6667, 0.3561], ["H", 0.6667, 0.1667, 0.3561], ["H", 0.8333, 0.5, 0.3561], ["H", 0.0, 0.8333, 0.3561], ["H", 1.0, 0.3333, 0.3561], ["Ga", 0.0021, 0.5043, 0.9994], ["Ga", 0.1747, 0.8371, 0.001], ["Ga", 0.0072, 0.0014, 0.0005], ["Ga", 0.1701, 0.3299, 0.0018], ["Ga", 0.3363, 0.6682, 1.0], ["Ga", 0.3371, 0.1692, 0.0008], ["Ga", 0.5025, 0.5011, 0.0001], ["Ga", 0.6693, 0.8334, 0.9994], ["Ga", 0.5029, 0.0027, 0.9996], ["Ga", 0.6681, 0.3356, 0.0013], ["Ga", 0.8349, 0.6673, 0.9995], ["Ga", 0.8377, 0.171, 0.0011], ["N", 0.1713, 0.6698, 0.0145], ["N", 0.3392, 0.0044, 0.0148], ["N", 0.1701, 0.1654, 0.0154], ["N", 0.3363, 0.5009, 0.0141], ["N", 0.5039, 0.836, 0.0135], ["N", 0.5016, 0.3357, 0.0149], ["N", 0.6683, 0.6679, 0.014], ["N", 0.8373, 0.0003, 0.0134], ["N", 0.6685, 0.1681, 0.0144], ["N", 0.8348, 0.5018, 0.0142], ["N", 0.0039, 0.8332, 0.0139], ["N", 0.005, 0.3369, 0.0144], ["Ga", 0.1673, 0.6669, 0.0578], ["Ga", 0.3343, 0.0007, 0.058], ["Ga", 0.1671, 0.1663, 0.0585], ["Ga", 0.3341, 0.5003, 0.0578], ["Ga", 0.5006, 0.8338, 0.0574], ["Ga", 0.5001, 0.3337, 0.0581], ["Ga", 0.667, 0.6668, 0.0576], ["Ga", 0.8337, 0.9996, 0.0575], ["Ga", 0.6665, 0.1665, 0.0578], ["Ga", 0.8339, 0.5005, 0.0577], ["Ga", 0.0005, 0.8331, 0.0576], ["Ga", 0.0007, 0.3342, 0.0578], ["N", 0.0, 0.5, 0.072], ["N", 0.1667, 0.8333, 0.072], ["N", 0.0, 0.0, 0.072], ["N", 0.1667, 0.3333, 0.072], ["N", 0.3333, 0.6667, 0.072], ["N", 0.3333, 0.1667, 0.072], ["N", 0.5, 0.5, 0.072], ["N", 0.6667, 0.8333, 0.072], ["N", 0.5, 0.0, 0.072], ["N", 0.6667, 0.3333, 0.072], ["N", 0.8333, 0.6667, 0.072], ["N", 0.8333, 0.1667, 0.072], ["Ga", 0.0, 0.5, 0.1155], ["Ga", 0.1667, 0.8333, 0.1155], ["Ga", 0.0, 0.0, 0.1155], ["Ga", 0.1667, 0.3333, 0.1155], ["Ga", 0.3333, 0.6667, 0.1155], ["Ga", 0.3333, 0.1667, 0.1155], ["Ga", 0.5, 0.5, 0.1155], ["Ga", 0.6667, 0.8333, 0.1155], ["Ga", 0.5, 0.0, 0.1155], ["Ga", 0.6667, 0.3333, 0.1155], ["Ga", 0.8333, 0.6667, 0.1155], ["Ga", 0.8333, 0.1667, 0.1155], ["N", 0.1667, 0.6667, 0.1298], ["N", 0.3333, 1.0, 0.1298], ["N", 0.1667, 0.1667, 0.1298], ["N", 0.3333, 0.5, 0.1298], ["N", 0.5, 0.8333, 0.1298], ["N", 0.5, 0.3333, 0.1298], ["N", 0.6667, 0.6667, 0.1298], ["N", 0.8333, 1.0, 0.1298], ["N", 0.6667, 0.1667, 0.1298], ["N", 0.8333, 0.5, 0.1298], ["N", 0.0, 0.8333, 0.1298], ["N", 1.0, 0.3333, 0.1298], ["Ga", 0.1667, 0.6667, 0.1733], ["Ga", 0.3333, 1.0, 0.1733], ["Ga", 0.1667, 0.1667, 0.1733], ["Ga", 0.3333, 0.5, 0.1733], ["Ga", 0.5, 0.8333, 0.1733], ["Ga", 0.5, 0.3333, 0.1733], ["Ga", 0.6667, 0.6667, 0.1733], ["Ga", 0.8333, 1.0, 0.1733], ["Ga", 0.6667, 0.1667, 0.1733], ["Ga", 0.8333, 0.5, 0.1733], ["Ga", 0.0, 0.8333, 0.1733], ["Ga", 1.0, 0.3333, 0.1733], ["N", 0.0, 0.5, 0.1876], ["N", 0.1667, 0.8333, 0.1876], ["N", 0.0, 0.0, 0.1876], ["N", 0.1667, 0.3333, 0.1876], ["N", 0.3333, 0.6667, 0.1876], ["N", 0.3333, 0.1667, 0.1876], ["N", 0.5, 0.5, 0.1876], ["N", 0.6667, 0.8333, 0.1876], ["N", 0.5, 0.0, 0.1876], ["N", 0.6667, 0.3333, 0.1876], ["N", 0.8333, 0.6667, 0.1876], ["N", 0.8333, 0.1667, 0.1876], ["Ga", 0.0, 0.5, 0.2311], ["Ga", 0.1667, 0.8333, 0.2311], ["Ga", 0.0, 0.0, 0.2311], ["Ga", 0.1667, 0.3333, 0.2311], ["Ga", 0.3333, 0.6667, 0.2311], ["Ga", 0.3333, 0.1667, 0.2311], ["Ga", 0.5, 0.5, 0.2311], ["Ga", 0.6667, 0.8333, 0.2311], ["Ga", 0.5, 0.0, 0.2311], ["Ga", 0.6667, 0.3333, 0.2311], ["Ga", 0.8333, 0.6667, 0.2311], ["Ga", 0.8333, 0.1667, 0.2311], ["N", 0.1667, 0.6667, 0.2453], ["N", 0.3333, 1.0, 0.2453], ["N", 0.1667, 0.1667, 0.2453], ["N", 0.3333, 0.5, 0.2453], ["N", 0.5, 0.8333, 0.2453], ["N", 0.5, 0.3333, 0.2453], ["N", 0.6667, 0.6667, 0.2453], ["N", 0.8333, 1.0, 0.2453], ["N", 0.6667, 0.1667, 0.2453], ["N", 0.8333, 0.5, 0.2453], ["N", 0.0, 0.8333, 0.2453], ["N", 1.0, 0.3333, 0.2453], ["H", 0.3333, 1.0, 0.268], ["H", 0.1667, 0.1667, 0.268], ["H", 0.3333, 0.5, 0.268], ["H", 0.5, 0.8333, 0.268], ["H", 0.6667, 0.6667, 0.268], ["H", 0.6667, 0.1667, 0.268], ["H", 0.8333, 0.5, 0.268], ["H", 0.0, 0.8333, 0.268], ["H", 1.0, 0.3333, 0.268], ["O", 0.3401, 0.6563, 0.9588], ["O", 0.0337, 0.4767, 0.7768], ["Tm", 0.2482, 0.0041, 0.8078], ["Ti", 0.8477, 0.5818, 0.693], ["O", 0.8215, 0.9635, 0.7104], ["O", 0.2188, 0.9717, 0.7602], ["Tm", 0.2858, 0.3524, 0.8138], ["Tm", 0.1585, 0.6546, 0.6917], ["Tm", 0.8561, 0.0167, 0.9363], ["Tm", 0.8386, 0.4449, 0.7554], ["Ti", 0.3391, 0.9973, 0.9329], ["O", 0.3447, 0.3141, 0.9096], ["Tm", 0.7184, 0.9415, 0.7529], ["O", 0.9658, 0.9728, 0.6628], ["O", 0.175, 0.3243, 0.853], ["O", 0.6675, 0.8279, 0.9573], ["O", 0.8309, 0.1678, 0.9605], ["O", 0.8451, 0.1357, 0.8478], ["O", 0.0155, 0.5183, 0.9595], ["O", 0.6831, 0.0053, 0.9101], ["O", 0.9974, 0.4982, 0.8543], ["Tm", 0.0165, 0.8189, 0.934], ["O", 0.3829, 0.5879, 0.8314], ["O", 0.2058, 0.529, 0.8959], ["Ti", 0.0871, 0.3934, 0.7466], ["Ti", 0.3524, 0.5003, 0.69], ["Tm", 0.0147, 0.1518, 0.6931], ["O", 0.0283, 0.0118, 0.9588], ["O", 0.9592, 0.5233, 0.6672], ["O", 0.041, 0.1809, 0.9107], ["O", 0.4519, 0.1745, 0.7167], ["O", 0.5201, 0.7764, 0.7696], ["O", 0.842, 0.8807, 0.8407], ["Tm", 0.4345, 0.0141, 0.7495], ["Tm", 0.4904, 0.822, 0.9306], ["Tm", 0.805, 0.7202, 0.8055], ["O", 0.6346, 0.3228, 0.6647], ["O", 0.0615, 0.2183, 0.739], ["O", 0.1805, 0.315, 0.9604], ["Tm", 0.7201, 0.2168, 0.6957], ["Tm", 0.0273, 0.9003, 0.8653], ["Ti", 0.4895, 0.3183, 0.6886], ["O", 0.9052, 0.3306, 0.7267], ["O", 0.4897, 0.1682, 0.9143], ["O", 0.4457, 0.9954, 0.7964], ["O", 0.5203, 0.4925, 0.9583], ["O", 0.8176, 0.7249, 0.7138], ["O", 0.3239, 0.8528, 0.7148], ["Tm", 0.7897, 0.4522, 0.8734], ["Tm", 0.3724, 0.5019, 0.8732], ["O", 0.3922, 0.2424, 0.7903], ["O", 0.4809, 0.4741, 0.6653], ["Tm", 0.1799, 0.6891, 0.8749], ["O", 0.1624, 0.8209, 0.6639], ["O", 0.997, 0.6503, 0.7192], ["O", 0.4922, 0.9988, 0.9574], ["O", 0.333, 0.6559, 0.6659], ["Tm", 0.4161, 0.2144, 0.873], ["Tm", 0.1603, 0.4822, 0.9411], ["O", 0.0207, 0.7301, 0.8903], ["Tm", 0.9959, 0.8341, 0.7448], ["O", 0.8693, 0.8921, 0.774], ["O", 0.8586, 0.8552, 0.906], ["O", 0.4517, 0.388, 0.847], ["Tm", 0.0178, 0.6117, 0.813], ["Tm", 0.9989, 0.3113, 0.8732], ["Tm", 0.5923, 0.3852, 0.8108], ["O", 0.6542, 0.822, 0.6631], ["O", 0.6159, 0.2629, 0.8506], ["O", 0.5423, 0.7046, 0.8973], ["Tm", 0.6959, 0.1938, 0.9307], ["Tm", 0.6598, 0.1277, 0.8189], ["O", 0.565, 0.9203, 0.8415], ["O", 0.3862, 0.3822, 0.7171], ["O", 0.5074, 0.0158, 0.666], ["O", 0.1917, 0.022, 0.914], ["Tm", 0.4701, 0.571, 0.7551], ["O", 0.1246, 0.0367, 0.7138], ["O", 0.3441, 0.1805, 0.959], ["O", 0.8473, 0.1762, 0.6672], ["O", 0.7001, 0.3026, 0.7869], ["O", 0.2642, 0.4207, 0.7696], ["O", 0.8378, 0.6848, 0.9586], ["O", 0.2016, 0.5071, 0.7167], ["O", 0.2404, 0.0512, 0.8535], ["Tm", 0.6769, 0.6638, 0.9282], ["O", 0.6098, 0.559, 0.7853], ["O", 0.7757, 0.083, 0.7869], ["O", 0.8449, 0.3302, 0.901], ["O", 0.037, 0.8256, 0.8217], ["O", 0.1816, 0.3419, 0.6683], ["Ti", 0.8082, 0.8354, 0.6828], ["O", 0.7153, 0.4304, 0.714], ["Tm", 0.238, 0.1915, 0.7518], ["Tm", 0.9248, 0.0596, 0.8105], ["Ti", 0.5136, 0.3434, 0.9374], ["O", 0.8101, 0.6723, 0.6615], ["O", 0.3483, 0.1877, 0.6645], ["Tm", 0.7041, 0.9116, 0.8699], ["O", 0.637, 0.4627, 0.907], ["O", 0.6435, 0.3234, 0.9601], ["O", 0.1998, 0.8686, 0.96], ["O", 0.2267, 0.7464, 0.8293], ["O", 0.3345, 0.864, 0.9078], ["O", 0.795, 0.553, 0.8321], ["O", 0.6141, 0.0291, 0.7248], ["Ti", 0.1853, 0.185, 0.9318], ["Tm", 0.5047, 0.8529, 0.6918], ["O", 0.4846, 0.6559, 0.7109], ["Tm", 0.421, 0.7786, 0.812], ["Tm", 0.2719, 0.9986, 0.6904], ["O", 0.132, 0.1394, 0.7973], ["O", 0.9133, 0.6528, 0.7751]]}, "structure_after_r2scan": {"lattice_angstrom": [[9.567, 5.524, 0.0], [-9.567, 5.524, 0.0], [0.0, 0.0, 44.956]], "sites_fractional": [["Ga", 0.9909, 0.5008, 0.6264], ["Ga", 0.1636, 0.8306, 0.6235], ["Ga", 0.9949, 0.9962, 0.6221], ["Ga", 0.1671, 0.3363, 0.6267], ["Ga", 0.3313, 0.6651, 0.624], ["Ga", 0.3327, 0.1701, 0.6227], ["Ga", 0.499, 0.4994, 0.6235], ["Ga", 0.6628, 0.8332, 0.6217], ["Ga", 0.4995, 0.0039, 0.6253], ["Ga", 0.6611, 0.3314, 0.6234], ["Ga", 0.8296, 0.666, 0.621], ["Ga", 0.8337, 0.1675, 0.6261], ["N", 0.1625, 0.6623, 0.6104], ["N", 0.3312, 0.0013, 0.6101], ["N", 0.1631, 0.1674, 0.6107], ["N", 0.3321, 0.4993, 0.6101], ["N", 0.4953, 0.8344, 0.61], ["N", 0.4979, 0.3342, 0.6087], ["N", 0.6618, 0.6656, 0.6086], ["N", 0.8304, 0.0016, 0.6092], ["N", 0.6678, 0.1678, 0.6103], ["N", 0.8277, 0.4975, 0.6093], ["N", 0.9989, 0.8321, 0.6086], ["N", 0.0001, 0.3372, 0.6119], ["Ga", 0.1657, 0.6653, 0.5669], ["Ga", 0.3335, 0.0001, 0.5667], ["Ga", 0.1663, 0.1676, 0.5667], ["Ga", 0.3328, 0.4996, 0.5667], ["Ga", 0.4988, 0.8337, 0.5665], ["Ga", 0.5002, 0.3338, 0.5658], ["Ga", 0.6655, 0.6662, 0.5657], ["Ga", 0.8329, 0.0011, 0.5661], ["Ga", 0.6672, 0.1666, 0.5669], ["Ga", 0.8331, 0.4991, 0.5662], ["Ga", 0.0005, 0.8335, 0.5657], ["Ga", 0.0002, 0.3342, 0.5678], ["N", 0.0, 0.5, 0.5521], ["N", 0.1667, 0.8333, 0.5521], ["N", 0.0, 0.0, 0.5521], ["N", 0.1667, 0.3333, 0.5521], ["N", 0.3333, 0.6667, 0.5521], ["N", 0.3333, 0.1667, 0.5521], ["N", 0.5, 0.5, 0.5521], ["N", 0.6667, 0.8333, 0.5521], ["N", 0.5, 0.0, 0.5521], ["N", 0.6667, 0.3333, 0.5521], ["N", 0.8333, 0.6667, 0.5521], ["N", 0.8333, 0.1667, 0.5521], ["Ga", 0.0, 0.5, 0.5086], ["Ga", 0.1667, 0.8333, 0.5086], ["Ga", 0.0, 0.0, 0.5086], ["Ga", 0.1667, 0.3333, 0.5086], ["Ga", 0.3333, 0.6667, 0.5086], ["Ga", 0.3333, 0.1667, 0.5086], ["Ga", 0.5, 0.5, 0.5086], ["Ga", 0.6667, 0.8333, 0.5086], ["Ga", 0.5, 0.0, 0.5086], ["Ga", 0.6667, 0.3333, 0.5086], ["Ga", 0.8333, 0.6667, 0.5086], ["Ga", 0.8333, 0.1667, 0.5086], ["N", 0.1667, 0.6667, 0.4943], ["N", 0.3333, 1.0, 0.4943], ["N", 0.1667, 0.1667, 0.4943], ["N", 0.3333, 0.5, 0.4943], ["N", 0.5, 0.8333, 0.4943], ["N", 0.5, 0.3333, 0.4943], ["N", 0.6667, 0.6667, 0.4943], ["N", 0.8333, 1.0, 0.4943], ["N", 0.6667, 0.1667, 0.4943], ["N", 0.8333, 0.5, 0.4943], ["N", 0.0, 0.8333, 0.4943], ["N", 1.0, 0.3333, 0.4943], ["Ga", 0.1667, 0.6667, 0.4508], ["Ga", 0.3333, 1.0, 0.4508], ["Ga", 0.1667, 0.1667, 0.4508], ["Ga", 0.3333, 0.5, 0.4508], ["Ga", 0.5, 0.8333, 0.4508], ["Ga", 0.5, 0.3333, 0.4508], ["Ga", 0.6667, 0.6667, 0.4508], ["Ga", 0.8333, 1.0, 0.4508], ["Ga", 0.6667, 0.1667, 0.4508], ["Ga", 0.8333, 0.5, 0.4508], ["Ga", 0.0, 0.8333, 0.4508], ["Ga", 1.0, 0.3333, 0.4508], ["N", 0.0, 0.5, 0.4366], ["N", 0.1667, 0.8333, 0.4366], ["N", 0.0, 0.0, 0.4366], ["N", 0.1667, 0.3333, 0.4366], ["N", 0.3333, 0.6667, 0.4366], ["N", 0.3333, 0.1667, 0.4366], ["N", 0.5, 0.5, 0.4366], ["N", 0.6667, 0.8333, 0.4366], ["N", 0.5, 0.0, 0.4366], ["N", 0.6667, 0.3333, 0.4366], ["N", 0.8333, 0.6667, 0.4366], ["N", 0.8333, 0.1667, 0.4366], ["Ga", 0.0, 0.5, 0.393], ["Ga", 0.1667, 0.8333, 0.393], ["Ga", 0.0, 0.0, 0.393], ["Ga", 0.1667, 0.3333, 0.393], ["Ga", 0.3333, 0.6667, 0.393], ["Ga", 0.3333, 0.1667, 0.393], ["Ga", 0.5, 0.5, 0.393], ["Ga", 0.6667, 0.8333, 0.393], ["Ga", 0.5, 0.0, 0.393], ["Ga", 0.6667, 0.3333, 0.393], ["Ga", 0.8333, 0.6667, 0.393], ["Ga", 0.8333, 0.1667, 0.393], ["N", 0.1667, 0.6667, 0.3788], ["N", 0.3333, 1.0, 0.3788], ["N", 0.1667, 0.1667, 0.3788], ["N", 0.3333, 0.5, 0.3788], ["N", 0.5, 0.8333, 0.3788], ["N", 0.5, 0.3333, 0.3788], ["N", 0.6667, 0.6667, 0.3788], ["N", 0.8333, 1.0, 0.3788], ["N", 0.6667, 0.1667, 0.3788], ["N", 0.8333, 0.5, 0.3788], ["N", 0.0, 0.8333, 0.3788], ["N", 1.0, 0.3333, 0.3788], ["H", 0.3333, 1.0, 0.3561], ["H", 0.1667, 0.1667, 0.3561], ["H", 0.3333, 0.5, 0.3561], ["H", 0.5, 0.8333, 0.3561], ["H", 0.6667, 0.6667, 0.3561], ["H", 0.6667, 0.1667, 0.3561], ["H", 0.8333, 0.5, 0.3561], ["H", 0.0, 0.8333, 0.3561], ["H", 1.0, 0.3333, 0.3561], ["Ga", 0.0007, 0.5049, 0.9993], ["Ga", 0.1738, 0.8359, 0.0012], ["Ga", 0.0066, 0.9996, 0.0004], ["Ga", 0.1698, 0.3282, 0.0017], ["Ga", 0.3338, 0.6649, 0.9995], ["Ga", 0.336, 0.1674, 0.0006], ["Ga", 0.5017, 0.4992, 0.0], ["Ga", 0.6674, 0.8311, 0.9993], ["Ga", 0.5016, 0.0008, 0.9995], ["Ga", 0.6668, 0.3335, 0.0011], ["Ga", 0.8335, 0.6657, 0.9996], ["Ga", 0.8369, 0.1699, 0.0009], ["N", 0.1707, 0.6688, 0.0147], ["N", 0.3388, 0.0034, 0.0149], ["N", 0.1696, 0.1639, 0.0155], ["N", 0.3358, 0.4991, 0.0142], ["N", 0.5017, 0.8335, 0.0133], ["N", 0.5006, 0.3339, 0.0149], ["N", 0.6671, 0.6662, 0.0142], ["N", 0.8364, 0.9988, 0.0133], ["N", 0.6676, 0.1663, 0.0144], ["N", 0.8329, 0.5, 0.0143], ["N", 0.0029, 0.8316, 0.0141], ["N", 0.0048, 0.3367, 0.0141], ["Ga", 0.1673, 0.6668, 0.0577], ["Ga", 0.3344, 0.0007, 0.0579], ["Ga", 0.1671, 0.1662, 0.0584], ["Ga", 0.334, 0.5003, 0.0576], ["Ga", 0.5002, 0.8335, 0.0572], ["Ga", 0.4999, 0.3336, 0.058], ["Ga", 0.6668, 0.6666, 0.0575], ["Ga", 0.8336, 0.9995, 0.0572], ["Ga", 0.6663, 0.1664, 0.0577], ["Ga", 0.8336, 0.5003, 0.0576], ["Ga", 0.0003, 0.8329, 0.0576], ["Ga", 0.0008, 0.3343, 0.0575], ["N", 0.0, 0.5, 0.072], ["N", 0.1667, 0.8333, 0.072], ["N", 0.0, 0.0, 0.072], ["N", 0.1667, 0.3333, 0.072], ["N", 0.3333, 0.6667, 0.072], ["N", 0.3333, 0.1667, 0.072], ["N", 0.5, 0.5, 0.072], ["N", 0.6667, 0.8333, 0.072], ["N", 0.5, 0.0, 0.072], ["N", 0.6667, 0.3333, 0.072], ["N", 0.8333, 0.6667, 0.072], ["N", 0.8333, 0.1667, 0.072], ["Ga", 0.0, 0.5, 0.1155], ["Ga", 0.1667, 0.8333, 0.1155], ["Ga", 0.0, 0.0, 0.1155], ["Ga", 0.1667, 0.3333, 0.1155], ["Ga", 0.3333, 0.6667, 0.1155], ["Ga", 0.3333, 0.1667, 0.1155], ["Ga", 0.5, 0.5, 0.1155], ["Ga", 0.6667, 0.8333, 0.1155], ["Ga", 0.5, 0.0, 0.1155], ["Ga", 0.6667, 0.3333, 0.1155], ["Ga", 0.8333, 0.6667, 0.1155], ["Ga", 0.8333, 0.1667, 0.1155], ["N", 0.1667, 0.6667, 0.1298], ["N", 0.3333, 1.0, 0.1298], ["N", 0.1667, 0.1667, 0.1298], ["N", 0.3333, 0.5, 0.1298], ["N", 0.5, 0.8333, 0.1298], ["N", 0.5, 0.3333, 0.1298], ["N", 0.6667, 0.6667, 0.1298], ["N", 0.8333, 1.0, 0.1298], ["N", 0.6667, 0.1667, 0.1298], ["N", 0.8333, 0.5, 0.1298], ["N", 0.0, 0.8333, 0.1298], ["N", 1.0, 0.3333, 0.1298], ["Ga", 0.1667, 0.6667, 0.1733], ["Ga", 0.3333, 1.0, 0.1733], ["Ga", 0.1667, 0.1667, 0.1733], ["Ga", 0.3333, 0.5, 0.1733], ["Ga", 0.5, 0.8333, 0.1733], ["Ga", 0.5, 0.3333, 0.1733], ["Ga", 0.6667, 0.6667, 0.1733], ["Ga", 0.8333, 1.0, 0.1733], ["Ga", 0.6667, 0.1667, 0.1733], ["Ga", 0.8333, 0.5, 0.1733], ["Ga", 0.0, 0.8333, 0.1733], ["Ga", 1.0, 0.3333, 0.1733], ["N", 0.0, 0.5, 0.1876], ["N", 0.1667, 0.8333, 0.1876], ["N", 0.0, 0.0, 0.1876], ["N", 0.1667, 0.3333, 0.1876], ["N", 0.3333, 0.6667, 0.1876], ["N", 0.3333, 0.1667, 0.1876], ["N", 0.5, 0.5, 0.1876], ["N", 0.6667, 0.8333, 0.1876], ["N", 0.5, 0.0, 0.1876], ["N", 0.6667, 0.3333, 0.1876], ["N", 0.8333, 0.6667, 0.1876], ["N", 0.8333, 0.1667, 0.1876], ["Ga", 0.0, 0.5, 0.2311], ["Ga", 0.1667, 0.8333, 0.2311], ["Ga", 0.0, 0.0, 0.2311], ["Ga", 0.1667, 0.3333, 0.2311], ["Ga", 0.3333, 0.6667, 0.2311], ["Ga", 0.3333, 0.1667, 0.2311], ["Ga", 0.5, 0.5, 0.2311], ["Ga", 0.6667, 0.8333, 0.2311], ["Ga", 0.5, 0.0, 0.2311], ["Ga", 0.6667, 0.3333, 0.2311], ["Ga", 0.8333, 0.6667, 0.2311], ["Ga", 0.8333, 0.1667, 0.2311], ["N", 0.1667, 0.6667, 0.2453], ["N", 0.3333, 1.0, 0.2453], ["N", 0.1667, 0.1667, 0.2453], ["N", 0.3333, 0.5, 0.2453], ["N", 0.5, 0.8333, 0.2453], ["N", 0.5, 0.3333, 0.2453], ["N", 0.6667, 0.6667, 0.2453], ["N", 0.8333, 1.0, 0.2453], ["N", 0.6667, 0.1667, 0.2453], ["N", 0.8333, 0.5, 0.2453], ["N", 0.0, 0.8333, 0.2453], ["N", 1.0, 0.3333, 0.2453], ["H", 0.3333, 1.0, 0.268], ["H", 0.1667, 0.1667, 0.268], ["H", 0.3333, 0.5, 0.268], ["H", 0.5, 0.8333, 0.268], ["H", 0.6667, 0.6667, 0.268], ["H", 0.6667, 0.1667, 0.268], ["H", 0.8333, 0.5, 0.268], ["H", 0.0, 0.8333, 0.268], ["H", 1.0, 0.3333, 0.268], ["O", 0.3317, 0.6485, 0.9585], ["O", 0.0398, 0.4798, 0.7764], ["Tm", 0.2501, 0.0036, 0.8076], ["Ti", 0.8522, 0.5848, 0.6932], ["O", 0.8223, 0.9636, 0.7102], ["O", 0.224, 0.9716, 0.7595], ["Tm", 0.2907, 0.3518, 0.8136], ["Tm", 0.1621, 0.654, 0.6925], ["Tm", 0.855, 0.0132, 0.9365], ["Tm", 0.8443, 0.4465, 0.7552], ["Ti", 0.3368, 0.9948, 0.9332], ["O", 0.3436, 0.3096, 0.9095], ["Tm", 0.7243, 0.9453, 0.7534], ["O", 0.9682, 0.9755, 0.6628], ["O", 0.1731, 0.3185, 0.8521], ["O", 0.6635, 0.8243, 0.9575], ["O", 0.8303, 0.1667, 0.9605], ["O", 0.8431, 0.1309, 0.8486], ["O", 0.0128, 0.5246, 0.9596], ["O", 0.6805, 0.0013, 0.9106], ["O", 0.9995, 0.4957, 0.8542], ["Tm", 0.0144, 0.8111, 0.9342], ["O", 0.3811, 0.5838, 0.8316], ["O", 0.2039, 0.5224, 0.8959], ["Ti", 0.0942, 0.3948, 0.7469], ["Ti", 0.3559, 0.5018, 0.6898], ["Tm", 0.0157, 0.1535, 0.6938], ["O", 0.0268, 0.0077, 0.9589], ["O", 0.9631, 0.5248, 0.6672], ["O", 0.0401, 0.1795, 0.911], ["O", 0.4566, 0.1765, 0.7164], ["O", 0.5243, 0.7776, 0.7692], ["O", 0.8467, 0.8814, 0.8411], ["Tm", 0.4405, 0.0166, 0.7499], ["Tm", 0.4852, 0.8164, 0.9306], ["Tm", 0.8065, 0.7206, 0.8058], ["O", 0.6381, 0.3245, 0.6645], ["O", 0.0652, 0.2185, 0.7397], ["O", 0.179, 0.3118, 0.9606], ["Tm", 0.725, 0.2224, 0.6961], ["Tm", 0.0305, 0.8983, 0.8656], ["Ti", 0.4916, 0.3192, 0.6884], ["O", 0.9118, 0.3324, 0.7261], ["O", 0.4883, 0.164, 0.9147], ["O", 0.449, 0.9943, 0.7969], ["O", 0.5187, 0.4894, 0.9585], ["O", 0.8213, 0.7261, 0.7137], ["O", 0.3291, 0.8523, 0.7148], ["Tm", 0.7973, 0.4576, 0.8741], ["Tm", 0.3726, 0.4986, 0.8735], ["O", 0.3975, 0.2405, 0.7898], ["O", 0.4835, 0.4741, 0.665], ["Tm", 0.1803, 0.6853, 0.8752], ["O", 0.1668, 0.8205, 0.6639], ["O", 0.0012, 0.6535, 0.7194], ["O", 0.4901, 0.9949, 0.9575], ["O", 0.3363, 0.6559, 0.6658], ["Tm", 0.4194, 0.2128, 0.8731], ["Tm", 0.147, 0.4716, 0.9407], ["O", 0.0155, 0.7208, 0.8902], ["Tm", 0.9999, 0.8359, 0.7449], ["O", 0.8739, 0.894, 0.7742], ["O", 0.8567, 0.8502, 0.9066], ["O", 0.4536, 0.3864, 0.847], ["Tm", 0.0196, 0.612, 0.8131], ["Tm", 0.9996, 0.3086, 0.8731], ["Tm", 0.5961, 0.3833, 0.8109], ["O", 0.6578, 0.8233, 0.6627], ["O", 0.6218, 0.2647, 0.851], ["O", 0.5396, 0.7016, 0.8975], ["Tm", 0.6943, 0.1911, 0.9302], ["Tm", 0.6632, 0.1261, 0.8196], ["O", 0.5683, 0.9146, 0.8408], ["O", 0.3902, 0.3824, 0.7168], ["O", 0.5053, 0.0132, 0.6659], ["O", 0.1875, 0.016, 0.9139], ["Tm", 0.4746, 0.5714, 0.7546], ["O", 0.1268, 0.0381, 0.7134], ["O", 0.3416, 0.1762, 0.959], ["O", 0.8477, 0.1763, 0.6671], ["O", 0.7058, 0.3021, 0.7869], ["O", 0.2691, 0.4212, 0.7693], ["O", 0.8339, 0.6831, 0.9591], ["O", 0.2087, 0.5072, 0.7167], ["O", 0.243, 0.0506, 0.8533], ["Tm", 0.6736, 0.6598, 0.928], ["O", 0.6104, 0.5579, 0.7859], ["O", 0.7832, 0.0862, 0.7876], ["O", 0.8509, 0.333, 0.902], ["O", 0.0395, 0.8257, 0.8217], ["O", 0.1833, 0.3423, 0.668], ["Ti", 0.8112, 0.8362, 0.6827], ["O", 0.7216, 0.4313, 0.7139], ["Tm", 0.2443, 0.1929, 0.7512], ["Tm", 0.9332, 0.0624, 0.811], ["Ti", 0.5113, 0.3399, 0.9375], ["O", 0.8142, 0.6746, 0.6613], ["O", 0.3509, 0.1871, 0.6644], ["Tm", 0.7065, 0.9101, 0.8701], ["O", 0.6343, 0.4588, 0.9074], ["O", 0.6414, 0.3189, 0.9602], ["O", 0.1979, 0.8672, 0.9605], ["O", 0.2283, 0.7463, 0.83], ["O", 0.3304, 0.8601, 0.9083], ["O", 0.7995, 0.5536, 0.8322], ["O", 0.6195, 0.0327, 0.7248], ["Ti", 0.1842, 0.1808, 0.9318], ["Tm", 0.512, 0.8559, 0.6922], ["O", 0.4909, 0.6569, 0.7102], ["Tm", 0.4204, 0.7751, 0.8117], ["Tm", 0.2765, 0.9987, 0.6907], ["O", 0.1385, 0.1377, 0.7964], ["O", 0.9155, 0.6534, 0.7751]]}, "definitions": "The barrier for holes is the channel's valence edge less the insulator's, and that for electrons is the insulator's conduction edge less the channel's. By our own rule, the glass's valence edge passes over one filled level for every 20 anions, which in oxides usually puts it 0.2 to 0.7 eV under the highest, and with nitrogen can put it further. Its conduction edge passes over up to as many empty levels that are spread over fewer than ten atoms.", "run_times": ["r²SCAN and HSE06 on the channel's crystal in our DFT code (4 atoms): 11 s on 16 vCPUs (Intel Xeon).", "melt, quench and vibrations of the glass with PET-MAD, 6 runs (104 atoms): 790 to 1,657 s each on 4 vCPUs (AMD EPYC, Intel Xeon).", "r²SCAN relaxation of the glass in our DFT code, 6 runs (104 atoms): 150 to 540 s each on 16 vCPUs (AMD EPYC, Intel Xeon).", "levels of the glass in our DFT code, once with HSE06 and twice with dielectric-dependent PBE0, 6 runs (104 atoms): 313 to 542 s each on 16 vCPUs (AMD EPYC, Intel Xeon).", "melt and quench of the insulator on the channel with PET-MAD, 10 runs (281 atoms): 773 to 3,051 s each on 16 vCPUs (AMD EPYC, Intel Xeon).", "r²SCAN relaxation of the stack in our DFT code, 10 runs (371 atoms): 393 to 1,721 s each on 16 vCPUs (AMD EPYC, Intel Xeon)."]}